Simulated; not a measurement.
{"formula": "K8I3Br4Cl", "space_group": "R-3m", "property": "refractive index and optical absorption", "method": {"name": "r²SCAN+rVV10 by independent particles, moved to HSE06's gap, without excitons, local fields, phonons or spin–orbit coupling", "program": "dft", "known_error": "In our tests on 54 crystals with direct gaps over 1.2 eV, it missed the refractive index measured below the gap by 3% on average, while Abbe numbers were about a quarter too high, and absorption near the edge was often only half the measured."}, "notes": ["If p, d or f levels of I form a band edge, spin–orbit coupling mixes them, which can shrink the spread between polarisations.", "The onsets rest on HSE06's gap, which is too narrow in such halides, and leave out excitons, which lower a real edge and so take back part of that error. In our tests on five, that gap lay from 1.5 eV under the measured edge of absorption to 0.3 above it.", "The remaining notes are on the crystal's structure and ground state.", "The gap of a halide in r²SCAN+rVV10 is typically 25 to 35% too narrow, by our tests.", "With spin–orbit coupling a gap in r²SCAN+rVV10 is usually too narrow, so it needn't be nearer the real one than the gap without."], "caution": "Some of these results are doubtful; see the notes after them.", "structure": {"cell": {"a": 9.461, "c": 23.163}, "sites": [["K", "6c", 0, 0, 0.2563], ["K", "18h", 0.16, 0.84, 0.5859], ["I", "9d", 0.5, 0, 0.5], ["Br", "3a", 0, 0, 0], ["Br", "9e", 0.5, 0, 0], ["Cl", "3b", 0, 0, 0.5]], "relaxed_in": "r²SCAN+rVV10", "starting_structure": "a calculated one from the Alexandria database"}, "values": {"refractive_index_at_long_wavelengths": 1.65, "electronic_permittivity": 2.73, "refractive_index_at_589_nm": 1.68, "birefringence_at_long_wavelengths": 0.0, "birefringence_at_589_nm": 0.0, "abbe_number": 33, "onset_of_direct_absorption_at_1_per_μm_eV": 5.15, "onset_above_band_gap_eV": 0.07, "onset_of_direct_absorption_at_10_per_μm_eV": 6.27, "direct_absorption_at_589_nm_per_μm": 0, "efficiency_of_an_ideal_solar_cell_0.5_μm_thick_by_direct_absorption_percent": 0.0}, "ground_state": {"method": "r²SCAN+rVV10", "program": "dft", "energy_above_hull_meV_per_atom": 16, "magnetic_order": "none"}, "notes_on_the_results": {"notes": ["Every transition is moved up by 0.53 eV, which makes the least direct gap 5.08 eV, as in HSE06. That is also its band gap. The calculated cell is nearly 4 copies of a smaller one, whose bands it folds together, so the least direct gap here may be an indirect gap of that smaller cell.", "The transition across r²SCAN+rVV10's least direct gap, at Γ in this cell's folded zone, is allowed: its Kane energy 2|p|²/m is 2.56 eV, as a mean over polarisations (3.8 across c and 0.00 along c). That is summed over the 2 transitions within about 0.03 eV of the lowest.", "Some polarisation reaches 1 per μm at 5.12 eV, and at 5.26 eV all of them do, a spread of 0.14 eV. By axis, it is first reached at 5.12 eV across c and 5.26 eV along c.", "Up to 12 eV, the mean ε₂, smoothed by 0.1 eV, has peaks of 4.5 at 7.5 eV and 4.5 at 9.6 eV.", "Spin–orbit coupling, which is left out, narrows the band gap by 0.29 eV, and may move the onsets by as much."]}, "run_times": {"this_property": ["HSE06 single point (16 atoms, 2×2×2 k-mesh): 17 s on 16 vCPUs (Intel Xeon).", "r²SCAN+rVV10 single point with independent-particle optics (16 atoms, 3×3×3 k-mesh, 180 bands, k·p interpolation between the k-points): 97 s on 4 vCPUs (Intel Xeon).", "r²SCAN+rVV10 single point with independent-particle optics (16 atoms, 3×3×3 k-mesh, 1 k-point for the optics, 54 empty bands): 43 s on 4 vCPUs (Intel Xeon).", "Together these used 14 vCPU-minutes."]}}